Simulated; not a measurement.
{"material": "Pt₂Si on 6H-SiC(000-1)", "family": "contacts to silicon carbide", "design": {"semiconductor": "6H-SiC", "face": "(000-1)", "contact": "Pt2Si"}, "name": "Pt₂Si on 6H-SiC(000-1)", "semiconductor": "6H-SiC", "semiconductor_face": "(000-1)", "contact": "Pt2Si", "contact_structure": "ThH₂ type", "contact_space_group": "I4/mmm", "spin": "none, so any magnetic order is left out", "terminating_element": null, "segregated_element": null, "method": "Periodic cells of alternating semiconductor and contact, each with two interfaces and its own orientation of the contact, which takes the strain. The learned potential PET-MAD chose each cell's endings and arrangement. Our DFT code then relaxed all but the semiconductor's middle in r²SCAN (PAW, 480 eV). A barrier joins r²SCAN's Fermi level to the bulk's HSE06 band edges through the electrostatic potential in that middle, with spin–orbit coupling in the valence edge. It is the named face's, and the interface energy is the mean of that face's and the opposite one's. The interface energy is against the bulk semiconductor and the strained contact, whose strain energy is the learned potential's, at the chemical potentials given, which are in the middle of any range that is left free, and against the pure element for any added atoms. That with no reservoir has each cell at the potentials that favour it least, of those that the two crystals allow. A relaxation has settled once its forces are under 0.12 eV/Å and the next step promises under 0.03 eV, or once they are under 0.35 eV/Å and two steps have gained under 0.03 eV.", "check_against_measurements": {"summary": "This method failed its comparison with measurements on such contacts. Against 8 published barriers of cleanly laid or reacted contacts on bare 6H-SiC, it was 0.39 eV off (root mean square), and 0.18 eV too high on average. Seven more, on oxygen-covered 3C-SiC, were 0.71 eV too low. Over all 15, the difference between two contacts was 0.51 eV off, which is worse than the 0.41 eV of predicting none, and had the right sign in only 12 of 23 pairs that differ by 0.2 eV or more. Most compounds, and interface energies, are unchecked. The calculated gaps are 0.11 to 0.14 eV under the measured ones in Hara's thesis (Kyoto University). So these values are this method's, and aren't known to be a real contact's.", "properties": {}}, "notes": ["on this polar face the barrier is rough, as the potential's slope in the semiconductor's middle is followed in a straight line to the face", "every interface is clean and at 0 K; the search lets the outer 3 to 4 Å of each crystal mix, which for a reactive metal can take up most or all of the contact, as that may be only 11 Å thick", "the search is short and can miss the lowest arrangement, and the barriers have no image lowering or band bending", "the k-mesh is shifted to leave out the zone's centre, so states at a band's very edge aren't sampled; a negative barrier means that the Fermi level lies in the band, and its size is rough", "VASP supplied the band edges' small steps from the k-mesh to the true extrema, and the spin–orbit shift", "the search could add or remove outer atoms, so the element that meets the contact needn't be the one that usually ends this face"], "caution": "Some of these results are doubtful; see the notes after them.", "electron_barrier_eV": 1.11, "hole_barrier_eV": 1.8, "hse06_band_gap_eV": 2.91, "interface_energy_J_per_m2": 1.43, "interface_energy_with_no_reservoir_J_per_m2": 1.72, "values_are": "means over the cells", "cells_without_a_result": 0, "barrier_standard_error_eV": 0.17, "barrier_standard_error_is": "from these cells' scatter", "chemical_potentials_against_the_elements_eV": {"Si": -0.36, "C": -0.36, "Pt": -0.98}, "cells": [{"contact_face": "(101)", "contact_strains_percent": [3.2, -1.4], "area_angstrom2": 57.4, "formula": "C56Pt36Si79", "electron_barrier_eV": 1.23, "hole_barrier_eV": 1.68, "interface_energy_J_per_m2": 1.38, "rough_electron_barrier_at_the_opposite_face_eV": 1.15, "k_mesh": [4, 4, 1], "largest_force_eV_per_angstrom": 0.061, "relaxation_settled": true, "thickest_mixed_layer_angstrom": 0.0, "contact_atoms": 52, "contact_atoms_over_3.6_angstrom_from_the_semiconductors": 36, "structure_from_the_learned_potential": {"lattice_angstrom": [[6.153, 5.329, 0.0], [-7.692, 2.664, 0.0], [-3.86, -0.454, 36.636]], "species": ["Pt", "Pt", "Pt", "Pt", "Pt", "Pt", "Pt", "Pt", "Si", "Si", "Si", "Si", "Pt", "Pt", "Pt", "Pt", "Si", "Si", "Si", "Si", "Si", "Si", "Si", "C", "C", "C", "C", "C", "C", "C", "Si", "Si", "Si", "Si", "Si", "Si", "Si", "C", "C", "C", "C", "C", "C", "C", "Si", "Si", "Si", "Si", "Si", "Si", "Si", "C", "C", "C", "C", "C", "C", "C", "Si", "Si", "Si", "Si", "Si", "Si", "Si", "C", "C", "C", "C", "C", "C", "C", "Si", "Si", "Si", "Si", "Si", "Si", "Si", "C", "C", "C", "C", "C", "C", "C", "Si", "Si", "Si", "Si", "Si", "Si", "Si", "C", "C", "C", "C", "C", "C", "C", "Si", "Si", "Si", "Si", "Si", "Si", "Si", "C", "C", "C", "C", "C", "C", "C", "Si", "Si", "Si", "Si", "Si", "Si", "Si", "C", "C", "C", "C", "C", "C", "C", "Si", "Si", "Si", "Si", "Si", "Si", "Si", "Pt", "Pt", "Pt", "Pt", "Pt", "Pt", "Pt", "Pt", "Si", "Si", "Si", "Si", "Pt", "Pt", "Pt", "Pt", "Pt", "Pt", "Pt", "Pt", "Si", "Si", "Si", "Si", "Pt", "Pt", "Pt", "Pt", "Pt", "Pt", "Pt", "Pt", "Si", "Si", "Si", "Si"], "cartesian_positions_angstrom": [[3.085, 5.331, -15.764], [-3.84, 4.005, -15.685], [0.004, 2.663, -15.684], [-0.755, 6.662, -15.683], [-2.314, 2.168, -14.126], [-3.109, 6.257, -14.125], [0.83, 4.901, -14.125], [-6.146, 3.553, -14.082], [3.084, 5.33, -13.261], [-3.86, 4.021, -13.163], [-0.003, 2.637, -13.162], [-0.731, 6.669, -13.157], [-1.532, 4.44, -12.792], [-0.771, 0.368, -12.48], [2.249, 3.151, -12.478], [-4.538, 1.809, -12.479], [-1.537, 4.443, -10.474], [-0.06, 1.695, -10.44], [-4.656, 4.537, -10.438], [0.103, 7.096, -10.44], [1.592, 4.328, -10.388], [-3.2, 1.789, -10.386], [4.688, 4.545, -10.385], [-1.493, 6.236, -9.82], [-0.008, 3.507, -9.82], [-3.115, 3.586, -9.821], [-6.153, 3.555, -9.805], [-1.617, 0.949, -9.703], [1.529, 6.122, -9.704], [3.166, 3.596, -9.703], [-1.523, 6.22, -7.9], [-0.006, 3.541, -7.901], [-3.085, 3.566, -7.901], [-6.153, 3.555, -7.897], [-1.563, 0.907, -7.833], [1.536, 6.188, -7.833], [3.104, 3.568, -7.832], [1.544, 2.668, -7.267], [-4.617, 2.66, -7.267], [-0.004, 0.006, -7.267], [-3.058, 5.331, -7.251], [-0.008, 5.314, -7.251], [-1.549, 2.682, -7.252], [3.077, 5.33, -7.205], [-4.615, 2.667, -5.359], [-3.068, 5.328, -5.351], [-1.539, 2.673, -5.352], [-0.004, 5.325, -5.352], [0.003, 0.001, -5.359], [1.538, 2.664, -5.359], [3.078, 5.33, -5.327], [-6.153, 3.553, -4.726], [3.078, 3.548, -4.72], [-3.078, 3.553, -4.721], [-1.537, 6.22, -4.721], [-1.533, 0.893, -4.72], [0.002, 3.551, -4.721], [1.534, 6.219, -4.72], [-6.153, 3.553, -2.831], [3.077, 3.553, -2.831], [-3.077, 3.553, -2.831], [-1.538, 6.217, -2.831], [-1.538, 0.888, -2.831], [0.0, 3.553, -2.831], [1.538, 6.217, -2.831], [0.0, 1.776, -2.204], [1.538, 4.441, -2.204], [-4.615, 4.441, -2.204], [4.615, 4.441, -2.204], [-3.077, 1.776, -2.204], [-1.538, 4.441, -2.204], [0.0, 7.105, -2.204], [0.0, 1.776, -0.317], [1.538, 4.441, -0.317], [-4.615, 4.441, -0.317], [4.615, 4.441, -0.317], [-3.077, 1.776, -0.317], [-1.538, 4.441, -0.317], [0.0, 7.105, -0.317], [-4.615, 2.664, 0.307], [-3.077, 5.329, 0.307], [-1.538, 2.664, 0.307], [0.0, 5.329, 0.307], [0.0, 0.0, 0.307], [1.538, 2.664, 0.307], [3.077, 5.329, 0.307], [-4.615, 2.664, 2.2], [-3.077, 5.329, 2.2], [-1.538, 2.664, 2.2], [0.0, 5.329, 2.2], [0.0, 0.0, 2.2], [1.538, 2.664, 2.2], [3.077, 5.329, 2.2], [0.0, 1.776, 2.831], [1.538, 4.441, 2.831], [-4.615, 4.441, 2.831], [4.615, 4.441, 2.831], [-3.077, 1.776, 2.831], [-1.538, 4.441, 2.831], [0.0, 7.105, 2.831], [-0.011, 1.773, 4.717], [1.541, 4.427, 4.725], [-4.607, 4.446, 4.725], [4.604, 4.442, 4.725], [-3.073, 1.784, 4.717], [-1.531, 4.431, 4.717], [-0.0, 7.103, 4.7], [-6.155, 3.558, 5.306], [3.076, 3.55, 5.4], [-3.066, 3.561, 5.374], [-1.544, 6.21, 5.307], [-1.552, 0.89, 5.375], [0.004, 3.536, 5.375], [1.546, 6.212, 5.307], [-6.16, 3.556, 7.17], [1.545, 6.215, 7.171], [-1.541, 6.206, 7.172], [-3.074, 3.568, 7.283], [0.014, 3.537, 7.284], [-1.556, 0.878, 7.283], [3.077, 3.549, 7.328], [-4.628, 2.656, 7.769], [-1.527, 7.982, 7.77], [0.001, 5.339, 7.772], [-1.539, 2.661, 7.926], [1.536, 2.626, 7.941], [3.048, 5.345, 7.942], [-3.045, 5.34, 7.943], [-4.983, 2.691, 9.608], [0.212, 5.628, 9.611], [-1.383, 7.66, 9.612], [-1.538, 2.665, 9.802], [1.723, 2.186, 9.824], [2.575, 5.408, 9.825], [-2.762, 5.725, 9.825], [-3.377, 2.062, 11.105], [-0.098, 1.373, 11.105], [-1.144, 4.559, 11.106], [3.073, 3.552, 11.147], [-0.004, 7.107, 12.781], [3.917, 5.726, 12.914], [0.768, 3.193, 12.916], [-3.154, 4.4, 12.918], [-3.868, 2.2, 13.566], [-0.778, 4.913, 13.567], [0.025, 0.884, 13.568], [3.074, 3.553, 13.606], [-1.541, 2.663, 14.442], [1.543, 5.358, 14.446], [-5.416, 3.986, 14.448], [-2.287, 6.639, 14.447], [-3.849, 2.221, 16.052], [-0.008, 0.882, 16.052], [-0.769, 4.88, 16.052], [3.073, 3.55, 16.061], [1.538, 5.332, 16.863], [-2.308, 6.656, 16.863], [-1.543, 2.662, 16.854], [-5.394, 3.994, 16.864], [3.846, 5.768, 17.677], [0.0, 7.101, 17.675], [0.761, 3.105, 17.674], [-3.085, 4.436, 17.674], [1.548, 5.32, 19.31], [-2.314, 6.665, 19.31], [-1.554, 2.651, 19.307], [-5.392, 3.992, 19.318], [0.765, 3.1, 20.119], [-3.087, 4.437, 20.12], [3.841, 5.768, 20.136], [-0.002, 7.104, 20.12]]}, "structure_relaxed_in_r2scan": {"lattice_angstrom": [[6.153, 5.329, 0.0], [-7.692, 2.664, 0.0], [-3.855, -0.441, 36.601]], "species": ["Pt", "Pt", "Pt", "Pt", "Pt", "Pt", "Pt", "Pt", "Si", "Si", "Si", "Si", "Pt", "Pt", "Pt", "Pt", "Si", "Si", "Si", "Si", "Si", "Si", "Si", "C", "C", "C", "C", "C", "C", "C", "Si", "Si", "Si", "Si", "Si", "Si", "Si", "C", "C", "C", "C", "C", "C", "C", "Si", "Si", "Si", "Si", "Si", "Si", "Si", "C", "C", "C", "C", "C", "C", "C", "Si", "Si", "Si", "Si", "Si", "Si", "Si", "C", "C", "C", "C", "C", "C", "C", "Si", "Si", "Si", "Si", "Si", "Si", "Si", "C", "C", "C", "C", "C", "C", "C", "Si", "Si", "Si", "Si", "Si", "Si", "Si", "C", "C", "C", "C", "C", "C", "C", "Si", "Si", "Si", "Si", "Si", "Si", "Si", "C", "C", "C", "C", "C", "C", "C", "Si", "Si", "Si", "Si", "Si", "Si", "Si", "C", "C", "C", "C", "C", "C", "C", "Si", "Si", "Si", "Si", "Si", "Si", "Si", "Pt", "Pt", "Pt", "Pt", "Pt", "Pt", "Pt", "Pt", "Si", "Si", "Si", "Si", "Pt", "Pt", "Pt", "Pt", "Pt", "Pt", "Pt", "Pt", "Si", "Si", "Si", "Si", "Pt", "Pt", "Pt", "Pt", "Pt", "Pt", "Pt", "Pt", "Si", "Si", "Si", "Si"], "cartesian_positions_angstrom": [[3.082, 5.329, -15.76], [-3.839, 3.998, -15.694], [-0.003, 2.675, -15.689], [-0.775, 6.661, -15.698], [-2.318, 2.169, -14.127], [-3.111, 6.247, -14.131], [0.824, 4.917, -14.134], [-6.148, 3.56, -14.105], [3.082, 5.328, -13.233], [-3.873, 4.044, -13.159], [-0.025, 2.616, -13.158], [-0.73, 6.665, -13.191], [-1.533, 4.436, -12.791], [-0.767, 0.347, -12.506], [2.222, 3.16, -12.515], [-4.542, 1.828, -12.502], [-1.537, 4.441, -10.46], [-0.06, 1.692, -10.427], [-4.656, 4.532, -10.43], [0.108, 7.096, -10.425], [1.602, 4.326, -10.388], [-3.206, 1.781, -10.382], [4.686, 4.554, -10.389], [-1.493, 6.238, -9.821], [-0.004, 3.508, -9.819], [-3.111, 3.58, -9.816], [-6.152, 3.554, -9.804], [-1.623, 0.952, -9.698], [1.53, 6.111, -9.697], [3.177, 3.595, -9.706], [-1.523, 6.223, -7.9], [-0.002, 3.54, -7.899], [-3.086, 3.563, -7.898], [-6.152, 3.554, -7.9], [-1.569, 0.912, -7.834], [1.537, 6.177, -7.833], [3.115, 3.57, -7.839], [1.551, 2.668, -7.266], [-4.618, 2.655, -7.264], [-0.005, 0.009, -7.265], [-3.054, 5.328, -7.245], [-0.01, 5.313, -7.244], [-1.545, 2.684, -7.244], [3.079, 5.328, -7.196], [-4.615, 2.664, -5.36], [-3.067, 5.327, -5.351], [-1.54, 2.673, -5.351], [-0.005, 5.323, -5.35], [0.001, 0.001, -5.361], [1.54, 2.664, -5.36], [3.078, 5.328, -5.326], [-6.152, 3.553, -4.727], [3.08, 3.548, -4.717], [-3.078, 3.553, -4.719], [-1.536, 6.22, -4.719], [-1.534, 0.893, -4.717], [0.002, 3.55, -4.719], [1.534, 6.218, -4.717], [-6.153, 3.553, -2.831], [3.077, 3.553, -2.831], [-3.077, 3.553, -2.831], [-1.538, 6.217, -2.831], [-1.538, 0.888, -2.831], [0.0, 3.553, -2.831], [1.538, 6.217, -2.831], [0.0, 1.776, -2.204], [1.538, 4.441, -2.204], [-4.615, 4.441, -2.204], [4.615, 4.441, -2.204], [-3.077, 1.776, -2.204], [-1.538, 4.441, -2.204], [0.0, 7.105, -2.204], [0.0, 1.776, -0.317], [1.538, 4.441, -0.317], [-4.615, 4.441, -0.317], [4.615, 4.441, -0.317], [-3.077, 1.776, -0.317], [-1.538, 4.441, -0.317], [0.0, 7.105, -0.317], [-4.615, 2.664, 0.307], [-3.077, 5.329, 0.307], [-1.538, 2.664, 0.307], [0.0, 5.329, 0.307], [0.0, 0.0, 0.307], [1.538, 2.664, 0.307], [3.077, 5.329, 0.307], [-4.615, 2.664, 2.2], [-3.077, 5.329, 2.2], [-1.538, 2.664, 2.2], [0.0, 5.329, 2.2], [0.0, 0.0, 2.2], [1.538, 2.664, 2.2], [3.077, 5.329, 2.2], [0.0, 1.776, 2.831], [1.538, 4.441, 2.831], [-4.615, 4.441, 2.831], [4.615, 4.441, 2.831], [-3.077, 1.776, 2.831], [-1.538, 4.441, 2.831], [0.0, 7.105, 2.831], [-0.008, 1.776, 4.72], [1.541, 4.428, 4.728], [-4.604, 4.448, 4.729], [4.605, 4.444, 4.728], [-3.07, 1.783, 4.72], [-1.533, 4.431, 4.72], [0.001, 7.104, 4.704], [-6.152, 3.56, 5.306], [3.077, 3.552, 5.399], [-3.066, 3.558, 5.374], [-1.544, 6.21, 5.305], [-1.548, 0.892, 5.372], [0.004, 3.539, 5.372], [1.548, 6.212, 5.306], [-6.157, 3.556, 7.17], [1.549, 6.216, 7.17], [-1.539, 6.205, 7.169], [-3.074, 3.564, 7.287], [0.014, 3.541, 7.285], [-1.549, 0.879, 7.284], [3.078, 3.55, 7.329], [-4.631, 2.653, 7.774], [-1.52, 7.977, 7.767], [0.005, 5.345, 7.769], [-1.535, 2.661, 7.93], [1.537, 2.625, 7.941], [3.051, 5.347, 7.937], [-3.045, 5.342, 7.937], [-4.967, 2.694, 9.618], [0.215, 5.616, 9.613], [-1.393, 7.652, 9.608], [-1.517, 2.664, 9.808], [1.714, 2.177, 9.824], [2.582, 5.417, 9.824], [-2.769, 5.721, 9.822], [-3.352, 2.068, 11.11], [-0.09, 1.362, 11.106], [-1.161, 4.56, 11.103], [3.061, 3.549, 11.151], [-0.01, 7.107, 12.79], [3.897, 5.718, 12.929], [0.783, 3.187, 12.912], [-3.155, 4.408, 12.926], [-3.888, 2.205, 13.557], [-0.775, 4.909, 13.545], [0.016, 0.874, 13.548], [3.066, 3.546, 13.629], [-1.548, 2.664, 14.421], [1.53, 5.357, 14.444], [-5.429, 3.986, 14.448], [-2.296, 6.631, 14.449], [-3.855, 2.225, 16.051], [-0.017, 0.887, 16.044], [-0.777, 4.874, 16.05], [3.064, 3.553, 16.068], [1.526, 5.339, 16.846], [-2.319, 6.664, 16.851], [-1.554, 2.658, 16.824], [-5.397, 3.986, 16.845], [3.842, 5.778, 17.656], [-0.014, 7.104, 17.656], [0.761, 3.107, 17.657], [-3.082, 4.441, 17.657], [1.545, 5.332, 19.28], [-2.325, 6.674, 19.29], [-1.554, 2.658, 19.281], [-5.393, 3.999, 19.282], [0.76, 3.112, 20.087], [-3.082, 4.445, 20.087], [3.843, 5.782, 20.1], [-0.002, 7.109, 20.091]]}}, {"contact_face": "(110)", "contact_strains_percent": [3.2, -4.4], "area_angstrom2": 32.8, "formula": "C32Pt19Si46", "electron_barrier_eV": 0.76, "hole_barrier_eV": 2.15, "interface_energy_J_per_m2": 1.42, "rough_electron_barrier_at_the_opposite_face_eV": 1.44, "k_mesh": [6, 4, 1], "largest_force_eV_per_angstrom": 0.071, "relaxation_settled": true, "thickest_mixed_layer_angstrom": 0.0, "contact_atoms": 29, "contact_atoms_over_3.6_angstrom_from_the_semiconductors": 20, "structure_from_the_learned_potential": {"lattice_angstrom": [[4.615, 2.664, 0.0], [-3.077, 5.329, 0.0], [1.877, 1.038, 36.368]], "species": ["Si", "Si", "Pt", "Pt", "Pt", "Pt", "Si", "Si", "Si", "Si", "Si", "Si", "C", "C", "C", "C", "Si", "Si", "Si", "Si", "C", "C", "C", "C", "Si", "Si", "Si", "Si", "C", "C", "C", "C", "Si", "Si", "Si", "Si", "C", "C", "C", "C", "Si", "Si", "Si", "Si", "C", "C", "C", "C", "Si", "Si", "Si", "Si", "C", "C", "C", "C", "Si", "Si", "Si", "Si", "C", "C", "C", "C", "Si", "Si", "Si", "Si", "C", "C", "C", "C", "Si", "Si", "Si", "Si", "Pt", "Pt", "Pt", "Si", "Si", "Pt", "Pt", "Pt", "Pt", "Si", "Si", "Pt", "Pt", "Pt", "Pt", "Si", "Si", "Pt", "Pt", "Pt", "Pt"], "cartesian_positions_angstrom": [[0.388, 6.452, -15.359], [-0.379, 2.436, -15.36], [2.328, 5.952, -13.993], [0.161, 4.374, -13.994], [-0.083, 1.663, -12.855], [2.933, 1.766, -12.853], [-1.679, 5.146, -12.611], [2.079, 3.972, -12.612], [-0.009, 1.754, -10.44], [3.049, 1.782, -10.439], [-1.544, 4.484, -10.373], [1.571, 4.417, -10.374], [1.531, 6.215, -9.803], [-0.007, 3.552, -9.802], [1.53, 0.918, -9.721], [3.096, 3.534, -9.721], [-0.002, 3.552, -7.888], [1.536, 6.219, -7.888], [1.535, 0.901, -7.856], [3.085, 3.547, -7.856], [-1.538, 2.668, -7.256], [0.002, 5.33, -7.256], [1.543, 7.987, -7.238], [1.534, 2.674, -7.239], [-1.537, 2.668, -5.356], [0.003, 5.329, -5.356], [0.002, -0.003, -5.348], [1.536, 2.669, -5.348], [1.539, 6.215, -4.718], [1.54, 0.889, -4.72], [3.078, 3.554, -4.72], [-0.001, 3.555, -4.718], [1.538, 6.217, -2.831], [1.538, 0.888, -2.831], [3.077, 3.553, -2.831], [0.0, 3.553, -2.831], [0.0, 7.105, -2.204], [0.0, 1.776, -2.204], [1.538, 4.441, -2.204], [-1.538, 4.441, -2.204], [0.0, 7.105, -0.317], [0.0, 1.776, -0.317], [1.538, 4.441, -0.317], [-1.538, 4.441, -0.317], [-1.538, 2.664, 0.307], [0.0, 5.329, 0.307], [0.0, 0.0, 0.307], [1.538, 2.664, 0.307], [-1.538, 2.664, 2.2], [0.0, 5.329, 2.2], [0.0, 0.0, 2.2], [1.538, 2.664, 2.2], [0.0, 7.105, 2.831], [0.0, 1.776, 2.831], [1.538, 4.441, 2.831], [-1.538, 4.441, 2.831], [0.001, 7.095, 4.71], [0.001, 1.784, 4.713], [1.536, 4.437, 4.709], [-1.54, 4.441, 4.72], [1.541, 6.203, 5.357], [1.534, 0.89, 5.356], [3.079, 3.546, 5.316], [-0.002, 3.564, 5.371], [3.084, 3.533, 7.171], [1.522, 0.902, 7.239], [1.546, 6.194, 7.244], [-0.001, 3.576, 7.27], [1.532, 7.966, 7.838], [1.542, 2.687, 7.85], [-1.51, 2.623, 7.86], [-0.022, 5.369, 7.91], [4.268, 2.565, 9.684], [3.242, 4.954, 9.716], [1.81, 2.798, 9.712], [-0.115, 5.688, 9.8], [0.069, 3.693, 11.036], [1.058, 1.035, 11.18], [1.828, 6.058, 11.226], [-0.106, 6.141, 12.706], [-0.876, 2.127, 12.716], [-0.411, 4.123, 13.999], [3.412, 2.811, 13.981], [1.09, 1.492, 14.008], [1.856, 5.511, 14.02], [-2.333, 4.824, 15.421], [1.527, 3.491, 15.41], [1.889, 5.482, 16.798], [1.126, 1.496, 16.799], [-0.416, 4.149, 16.801], [3.44, 2.818, 16.826], [-0.045, 6.179, 18.233], [-0.783, 2.129, 18.232], [-0.423, 4.152, 19.569], [3.432, 2.82, 19.695], [1.887, 5.483, 19.568], [1.122, 1.494, 19.671]]}, "structure_relaxed_in_r2scan": {"lattice_angstrom": [[4.615, 2.664, 0.0], [-3.077, 5.329, 0.0], [1.839, 1.042, 36.398]], "species": ["Si", "Si", "Pt", "Pt", "Pt", "Pt", "Si", "Si", "Si", "Si", "Si", "Si", "C", "C", "C", "C", "Si", "Si", "Si", "Si", "C", "C", "C", "C", "Si", "Si", "Si", "Si", "C", "C", "C", "C", "Si", "Si", "Si", "Si", "C", "C", "C", "C", "Si", "Si", "Si", "Si", "C", "C", "C", "C", "Si", "Si", "Si", "Si", "C", "C", "C", "C", "Si", "Si", "Si", "Si", "C", "C", "C", "C", "Si", "Si", "Si", "Si", "C", "C", "C", "C", "Si", "Si", "Si", "Si", "Pt", "Pt", "Pt", "Si", "Si", "Pt", "Pt", "Pt", "Pt", "Si", "Si", "Pt", "Pt", "Pt", "Pt", "Si", "Si", "Pt", "Pt", "Pt", "Pt"], "cartesian_positions_angstrom": [[0.427, 6.424, -15.383], [-0.356, 2.445, -15.351], [2.331, 5.924, -13.998], [0.137, 4.39, -13.989], [-0.085, 1.665, -12.831], [2.927, 1.766, -12.829], [-1.718, 5.126, -12.62], [2.046, 3.96, -12.616], [-0.01, 1.761, -10.419], [3.054, 1.784, -10.415], [-1.545, 4.49, -10.385], [1.574, 4.417, -10.381], [1.532, 6.218, -9.807], [-0.006, 3.554, -9.804], [1.531, 0.92, -9.718], [3.097, 3.536, -9.717], [-0.001, 3.552, -7.893], [1.534, 6.22, -7.893], [1.537, 0.904, -7.856], [3.088, 3.546, -7.856], [-1.538, 2.669, -7.255], [0.003, 5.33, -7.254], [1.547, 7.989, -7.233], [1.536, 2.677, -7.233], [-1.538, 2.669, -5.358], [0.004, 5.33, -5.358], [0.003, -0.003, -5.349], [1.536, 2.67, -5.349], [1.539, 6.216, -4.714], [1.54, 0.889, -4.716], [3.078, 3.555, -4.717], [-0.002, 3.555, -4.714], [1.538, 6.217, -2.831], [1.538, 0.888, -2.831], [3.077, 3.553, -2.831], [0.0, 3.553, -2.831], [0.0, 7.105, -2.204], [0.0, 1.776, -2.204], [1.538, 4.441, -2.204], [-1.538, 4.441, -2.204], [0.0, 7.105, -0.317], [0.0, 1.776, -0.317], [1.538, 4.441, -0.317], [-1.538, 4.441, -0.317], [-1.538, 2.664, 0.307], [0.0, 5.329, 0.307], [0.0, 0.0, 0.307], [1.538, 2.664, 0.307], [-1.538, 2.664, 2.2], [0.0, 5.329, 2.2], [0.0, 0.0, 2.2], [1.538, 2.664, 2.2], [0.0, 7.105, 2.831], [0.0, 1.776, 2.831], [1.538, 4.441, 2.831], [-1.538, 4.441, 2.831], [0.003, 7.094, 4.716], [0.003, 1.784, 4.717], [1.535, 4.438, 4.713], [-1.539, 4.44, 4.722], [1.545, 6.203, 5.359], [1.535, 0.889, 5.35], [3.08, 3.548, 5.314], [-0.002, 3.565, 5.366], [3.087, 3.536, 7.172], [1.527, 0.901, 7.24], [1.548, 6.199, 7.255], [0.002, 3.578, 7.272], [1.534, 7.974, 7.838], [1.542, 2.686, 7.834], [-1.502, 2.625, 7.864], [-0.016, 5.372, 7.911], [4.246, 2.57, 9.689], [3.288, 4.986, 9.726], [1.805, 2.748, 9.698], [-0.106, 5.724, 9.799], [0.109, 3.728, 11.043], [1.038, 1.034, 11.165], [1.85, 6.062, 11.216], [-0.092, 6.173, 12.644], [-0.849, 2.127, 12.687], [-0.418, 4.152, 13.949], [3.414, 2.824, 13.991], [1.11, 1.478, 14.02], [1.866, 5.51, 13.995], [-2.346, 4.81, 15.421], [1.522, 3.496, 15.398], [1.876, 5.476, 16.797], [1.117, 1.498, 16.811], [-0.425, 4.142, 16.788], [3.435, 2.812, 16.846], [-0.059, 6.168, 18.251], [-0.795, 2.135, 18.247], [-0.419, 4.146, 19.583], [3.418, 2.828, 19.729], [1.884, 5.48, 19.58], [1.113, 1.494, 19.694]]}}, {"contact_face": "(112)", "contact_strains_percent": [0.5, -4.4], "area_angstrom2": 65.6, "formula": "C64Pt43Si91", "electron_barrier_eV": 1.32, "hole_barrier_eV": 1.58, "interface_energy_J_per_m2": 1.49, "rough_electron_barrier_at_the_opposite_face_eV": 1.58, "k_mesh": [6, 2, 1], "largest_force_eV_per_angstrom": 0.072, "relaxation_settled": true, "thickest_mixed_layer_angstrom": 0.0, "contact_atoms": 64, "contact_atoms_over_3.6_angstrom_from_the_semiconductors": 45, "structure_from_the_learned_potential": {"lattice_angstrom": [[4.615, 2.664, 0.0], [-6.153, 10.658, 0.0], [0.088, -0.235, 36.872]], "species": ["Pt", "Pt", "Si", "Si", "Si", "Pt", "Pt", "Pt", "Pt", "Si", "Si", "Si", "Pt", "Pt", "Pt", "Pt", "Pt", "Pt", "Pt", "Si", "Si", "Si", "Si", "Si", "Si", "Si", "Si", "C", "C", "C", "C", "C", "C", "C", "C", "Si", "Si", "Si", "Si", "Si", "Si", "Si", "Si", "C", "C", "C", "C", "C", "C", "C", "C", "Si", "Si", "Si", "Si", "Si", "Si", "Si", "Si", "C", "C", "C", "C", "C", "C", "C", "C", "Si", "Si", "Si", "Si", "Si", "Si", "Si", "Si", "C", "C", "C", "C", "C", "C", "C", "C", "Si", "Si", "Si", "Si", "Si", "Si", "Si", "Si", "C", "C", "C", "C", "C", "C", "C", "C", "Si", "Si", "Si", "Si", "Si", "Si", "Si", "Si", "C", "C", "C", "C", "C", "C", "C", "C", "Si", "Si", "Si", "Si", "Si", "Si", "Si", "Si", "C", "C", "C", "C", "C", "C", "C", "C", "Si", "Si", "Si", "Si", "Si", "Si", "Si", "Si", "C", "C", "C", "C", "C", "C", "C", "C", "Si", "Si", "Si", "Si", "Si", "Si", "Pt", "Pt", "Pt", "Pt", "Pt", "Pt", "Si", "Si", "Si", "Pt", "Pt", "Pt", "Si", "Pt", "Pt", "Si", "Pt", "Si", "Si", "Si", "Si", "Pt", "Pt", "Pt", "Pt", "Pt", "Pt", "Si", "Si", "Si", "Pt", "Pt", "Pt", "Pt", "Pt", "Pt", "Si", "Si", "Si", "Pt", "Pt", "Pt", "Pt", "Pt", "Pt"], "cartesian_positions_angstrom": [[-1.59, 3.89, -15.244], [-3.748, 7.593, -15.195], [0.58, 2.84, -15.067], [-1.584, 6.358, -14.996], [-3.513, 10.002, -14.989], [0.439, 0.41, -15.067], [0.646, 5.309, -15.147], [-1.384, 8.791, -15.113], [2.732, 1.772, -14.974], [1.822, 6.13, -13.179], [-0.485, 9.779, -13.161], [3.851, 2.536, -12.977], [-4.712, 9.473, -12.793], [-0.475, 2.176, -12.801], [-0.148, 7.414, -12.794], [1.627, 3.828, -12.744], [-2.842, 6.86, -12.716], [-1.02, 4.847, -12.607], [-2.486, 10.841, -12.524], [-0.029, 1.812, -10.457], [-4.615, 9.741, -10.431], [-0.02, 7.125, -10.448], [1.548, 4.382, -10.423], [-3.051, 7.083, -10.4], [-3.052, 12.38, -10.405], [-1.616, 9.826, -10.39], [-1.486, 4.486, -10.368], [1.551, 6.212, -9.845], [1.518, 0.889, -9.83], [-0.034, 8.911, -9.803], [3.093, 3.523, -9.777], [-3.088, 8.87, -9.75], [0.01, 3.55, -9.72], [-1.519, 6.236, -9.698], [-1.53, 11.56, -9.689], [1.537, 6.214, -7.914], [1.534, 0.892, -7.901], [-0.014, 8.89, -7.891], [3.084, 3.545, -7.88], [-3.079, 8.88, -7.864], [0.006, 3.55, -7.855], [-1.532, 6.226, -7.844], [-1.534, 11.553, -7.831], [1.53, 7.991, -7.268], [3.071, 5.327, -7.261], [-3.086, 10.662, -7.25], [1.546, 2.658, -7.251], [0.006, 0.01, -7.24], [0.01, 5.331, -7.244], [-4.612, 7.991, -7.234], [-1.539, 8.004, -7.235], [-4.612, 7.991, -5.346], [-3.082, 10.66, -5.352], [-3.08, 5.326, -5.363], [-1.537, 7.998, -5.347], [-1.542, 2.665, -5.36], [0.006, 5.331, -5.353], [0.004, 0.007, -5.348], [1.543, 2.662, -5.355], [-1.539, 11.547, -4.721], [1.539, 0.89, -4.714], [0.002, 8.88, -4.715], [-3.076, 8.884, -4.716], [1.54, 6.219, -4.719], [-1.539, 6.216, -4.724], [3.077, 3.554, -4.72], [0.001, 3.551, -4.724], [-1.538, 11.546, -2.831], [1.538, 0.888, -2.831], [0.0, 8.882, -2.831], [-3.077, 8.882, -2.831], [1.538, 6.217, -2.831], [-1.538, 6.217, -2.831], [3.077, 3.553, -2.831], [0.0, 3.553, -2.831], [-3.077, 12.434, -2.204], [0.0, 1.776, -2.204], [-1.538, 9.77, -2.204], [-4.615, 9.77, -2.204], [0.0, 7.105, -2.204], [-3.077, 7.105, -2.204], [1.538, 4.441, -2.204], [-1.538, 4.441, -2.204], [-3.077, 12.434, -0.317], [0.0, 1.776, -0.317], [-1.538, 9.77, -0.317], [-4.615, 9.77, -0.317], [0.0, 7.105, -0.317], [-3.077, 7.105, -0.317], [1.538, 4.441, -0.317], [-1.538, 4.441, -0.317], [-4.615, 7.993, 0.307], [-3.077, 10.658, 0.307], [-3.077, 5.329, 0.307], [-1.538, 7.993, 0.307], [-1.538, 2.664, 0.307], [0.0, 5.329, 0.307], [0.0, 0.0, 0.307], [1.538, 2.664, 0.307], [-4.615, 7.993, 2.2], [-3.077, 10.658, 2.2], [-3.077, 5.329, 2.2], [-1.538, 7.993, 2.2], [-1.538, 2.664, 2.2], [0.0, 5.329, 2.2], [0.0, 0.0, 2.2], [1.538, 2.664, 2.2], [-3.077, 12.434, 2.831], [0.0, 1.776, 2.831], [-1.538, 9.77, 2.831], [-4.615, 9.77, 2.831], [0.0, 7.105, 2.831], [-3.077, 7.105, 2.831], [1.538, 4.441, 2.831], [-1.538, 4.441, 2.831], [-3.063, 12.438, 4.702], [0.001, 1.781, 4.704], [-1.532, 9.758, 4.727], [-4.61, 9.758, 4.7], [-0.004, 7.112, 4.74], [-3.094, 7.091, 4.735], [1.538, 4.446, 4.72], [-1.543, 4.439, 4.729], [-1.534, 11.546, 5.329], [1.545, 0.891, 5.289], [-0.016, 8.873, 5.416], [-3.076, 8.874, 5.332], [1.536, 6.211, 5.37], [-1.541, 6.214, 5.352], [3.08, 3.562, 5.344], [0.007, 3.549, 5.361], [-4.598, 11.546, 7.135], [3.09, 3.559, 7.226], [-3.108, 8.856, 7.213], [-1.512, 11.53, 7.215], [0.028, 3.543, 7.249], [-1.579, 6.204, 7.239], [1.532, 6.237, 7.277], [-0.028, 8.88, 7.398], [-3.074, 10.658, 7.766], [0.016, 0.011, 7.776], [1.531, 7.979, 7.882], [-4.625, 8.018, 7.881], [-0.003, 5.323, 7.874], [1.581, 2.634, 7.852], [-1.524, 2.664, 7.883], [-1.613, 7.962, 7.94], [-5.8, 10.698, 9.599], [-3.345, 10.722, 9.6], [-0.355, 5.181, 9.703], [1.811, 2.265, 9.701], [-1.441, 2.919, 9.748], [-2.241, 7.679, 9.74], [-2.742, 5.253, 10.072], [-4.55, 8.596, 10.063], [3.348, 3.531, 11.046], [0.447, 3.405, 11.186], [-0.548, 6.862, 11.322], [-2.159, 9.754, 11.336], [0.258, 9.192, 11.542], [1.676, 5.797, 11.577], [-1.538, 12.086, 11.701], [-3.179, 11.922, 13.435], [-1.481, 3.47, 13.442], [-1.157, 8.409, 13.563], [0.778, 2.369, 13.4], [-5.501, 10.625, 13.58], [0.759, 4.886, 13.569], [-3.364, 9.5, 13.517], [-3.469, 7.096, 13.653], [-1.409, 5.93, 13.507], [-2.12, 12.621, 15.576], [2.019, 5.511, 15.541], [-0.045, 9.072, 15.626], [1.879, 3.06, 15.516], [-0.198, 6.632, 15.589], [-2.22, 10.175, 15.615], [-0.422, 1.74, 15.548], [-2.484, 5.27, 15.617], [-4.541, 8.87, 15.645], [-3.407, 9.578, 17.685], [0.711, 2.464, 17.606], [-1.365, 5.997, 17.663], [-5.598, 10.69, 17.653], [-1.478, 3.546, 17.615], [-3.546, 7.132, 17.675], [-3.273, 12.009, 17.658], [0.82, 4.897, 17.615], [-1.231, 8.44, 17.67], [-0.136, 9.204, 19.706], [-2.173, 12.747, 19.767], [1.925, 5.627, 19.658], [-2.307, 10.319, 19.76], [1.818, 3.184, 19.697], [-0.268, 6.742, 19.715], [-4.627, 9.026, 19.721], [-0.473, 1.841, 19.674], [-2.572, 5.42, 19.718]]}, "structure_relaxed_in_r2scan": {"lattice_angstrom": [[4.615, 2.664, 0.0], [-6.153, 10.658, 0.0], [0.096, -0.159, 36.812]], "species": ["Pt", "Pt", "Si", "Si", "Si", "Pt", "Pt", "Pt", "Pt", "Si", "Si", "Si", "Pt", "Pt", "Pt", "Pt", "Pt", "Pt", "Pt", "Si", "Si", "Si", "Si", "Si", "Si", "Si", "Si", "C", "C", "C", "C", "C", "C", "C", "C", "Si", "Si", "Si", "Si", "Si", "Si", "Si", "Si", "C", "C", "C", "C", "C", "C", "C", "C", "Si", "Si", "Si", "Si", "Si", "Si", "Si", "Si", "C", "C", "C", "C", "C", "C", "C", "C", "Si", "Si", "Si", "Si", "Si", "Si", "Si", "Si", "C", "C", "C", "C", "C", "C", "C", "C", "Si", "Si", "Si", "Si", "Si", "Si", "Si", "Si", "C", "C", "C", "C", "C", "C", "C", "C", "Si", "Si", "Si", "Si", "Si", "Si", "Si", "Si", "C", "C", "C", "C", "C", "C", "C", "C", "Si", "Si", "Si", "Si", "Si", "Si", "Si", "Si", "C", "C", "C", "C", "C", "C", "C", "C", "Si", "Si", "Si", "Si", "Si", "Si", "Si", "Si", "C", "C", "C", "C", "C", "C", "C", "C", "Si", "Si", "Si", "Si", "Si", "Si", "Pt", "Pt", "Pt", "Pt", "Pt", "Pt", "Si", "Si", "Si", "Pt", "Pt", "Pt", "Si", "Pt", "Pt", "Si", "Pt", "Si", "Si", "Si", "Si", "Pt", "Pt", "Pt", "Pt", "Pt", "Pt", "Si", "Si", "Si", "Pt", "Pt", "Pt", "Pt", "Pt", "Pt", "Si", "Si", "Si", "Pt", "Pt", "Pt", "Pt", "Pt", "Pt"], "cartesian_positions_angstrom": [[-1.598, 3.77, -15.218], [-3.715, 7.481, -15.22], [0.563, 2.734, -14.982], [-1.582, 6.244, -14.999], [-3.537, 9.904, -14.945], [0.393, 0.314, -14.994], [0.631, 5.206, -15.112], [-1.369, 8.683, -15.131], [2.712, 1.668, -14.85], [1.852, 6.027, -13.138], [-0.393, 9.714, -13.199], [3.696, 2.368, -12.728], [-4.799, 9.41, -12.816], [-0.549, 2.074, -12.809], [-0.073, 7.374, -12.786], [1.553, 3.752, -12.724], [-2.776, 6.897, -12.696], [-1.025, 4.809, -12.62], [-2.444, 10.569, -12.646], [-0.024, 1.83, -10.444], [-4.604, 9.759, -10.445], [-0.017, 7.136, -10.436], [1.545, 4.398, -10.401], [-3.05, 7.107, -10.392], [-3.037, 12.479, -10.403], [-1.614, 9.842, -10.395], [-1.488, 4.495, -10.364], [1.549, 6.229, -9.839], [1.538, 0.915, -9.862], [-0.034, 8.928, -9.811], [3.093, 3.581, -9.728], [-3.086, 8.887, -9.75], [0.01, 3.565, -9.71], [-1.524, 6.247, -9.699], [-1.528, 11.587, -9.719], [1.54, 6.227, -7.904], [1.539, 0.907, -7.914], [-0.017, 8.905, -7.893], [3.086, 3.572, -7.859], [-3.079, 8.892, -7.866], [0.007, 3.563, -7.846], [-1.532, 6.238, -7.845], [-1.532, 11.569, -7.854], [1.528, 8.006, -7.267], [3.073, 5.349, -7.239], [-3.082, 10.676, -7.258], [1.548, 2.671, -7.245], [0.012, 0.023, -7.243], [0.01, 5.344, -7.237], [-4.615, 8.005, -7.237], [-1.539, 8.015, -7.233], [-4.614, 8.0, -5.349], [-3.081, 10.669, -5.358], [-3.082, 5.335, -5.361], [-1.538, 8.006, -5.347], [-1.541, 2.676, -5.349], [0.007, 5.339, -5.349], [0.007, 0.013, -5.352], [1.543, 2.667, -5.352], [-1.539, 11.554, -4.722], [1.541, 0.895, -4.714], [0.001, 8.889, -4.716], [-3.078, 8.892, -4.718], [1.54, 6.228, -4.715], [-1.54, 6.223, -4.723], [3.079, 3.56, -4.719], [0.003, 3.559, -4.719], [-1.538, 11.546, -2.831], [1.538, 0.888, -2.831], [0.0, 8.882, -2.831], [-3.077, 8.882, -2.831], [1.538, 6.217, -2.831], [-1.538, 6.217, -2.831], [3.077, 3.553, -2.831], [0.0, 3.553, -2.831], [-3.077, 12.434, -2.204], [0.0, 1.776, -2.204], [-1.538, 9.77, -2.204], [-4.615, 9.77, -2.204], [0.0, 7.105, -2.204], [-3.077, 7.105, -2.204], [1.538, 4.441, -2.204], [-1.538, 4.441, -2.204], [-3.077, 12.434, -0.317], [0.0, 1.776, -0.317], [-1.538, 9.77, -0.317], [-4.615, 9.77, -0.317], [0.0, 7.105, -0.317], [-3.077, 7.105, -0.317], [1.538, 4.441, -0.317], [-1.538, 4.441, -0.317], [-4.615, 7.993, 0.307], [-3.077, 10.658, 0.307], [-3.077, 5.329, 0.307], [-1.538, 7.993, 0.307], [-1.538, 2.664, 0.307], [0.0, 5.329, 0.307], [0.0, 0.0, 0.307], [1.538, 2.664, 0.307], [-4.615, 7.993, 2.2], [-3.077, 10.658, 2.2], [-3.077, 5.329, 2.2], [-1.538, 7.993, 2.2], [-1.538, 2.664, 2.2], [0.0, 5.329, 2.2], [0.0, 0.0, 2.2], [1.538, 2.664, 2.2], [-3.077, 12.434, 2.831], [0.0, 1.776, 2.831], [-1.538, 9.77, 2.831], [-4.615, 9.77, 2.831], [0.0, 7.105, 2.831], [-3.077, 7.105, 2.831], [1.538, 4.441, 2.831], [-1.538, 4.441, 2.831], [-3.061, 12.44, 4.702], [0.0, 1.783, 4.703], [-1.53, 9.76, 4.728], [-4.607, 9.758, 4.702], [-0.002, 7.114, 4.74], [-3.089, 7.095, 4.736], [1.541, 4.45, 4.718], [-1.542, 4.443, 4.729], [-1.532, 11.547, 5.329], [1.546, 0.893, 5.286], [-0.01, 8.876, 5.415], [-3.073, 8.876, 5.336], [1.538, 6.214, 5.369], [-1.538, 6.218, 5.356], [3.081, 3.562, 5.339], [0.009, 3.552, 5.354], [-4.589, 11.552, 7.128], [3.095, 3.564, 7.22], [-3.103, 8.859, 7.221], [-1.51, 11.531, 7.215], [0.027, 3.551, 7.238], [-1.573, 6.211, 7.245], [1.533, 6.238, 7.275], [-0.025, 8.882, 7.389], [-3.072, 10.666, 7.769], [0.023, 0.017, 7.767], [1.536, 7.981, 7.886], [-4.625, 8.02, 7.881], [0.001, 5.324, 7.875], [1.583, 2.642, 7.843], [-1.519, 2.665, 7.868], [-1.608, 7.968, 7.948], [-5.825, 10.621, 9.583], [-3.391, 10.707, 9.593], [-0.353, 5.181, 9.701], [1.83, 2.309, 9.684], [-1.462, 2.91, 9.72], [-2.206, 7.688, 9.749], [-2.707, 5.262, 10.06], [-4.536, 8.591, 10.087], [3.375, 3.534, 11.012], [0.407, 3.345, 11.165], [-0.52, 6.886, 11.299], [-2.154, 9.791, 11.311], [0.282, 9.21, 11.518], [1.682, 5.75, 11.542], [-1.561, 12.093, 11.735], [-3.215, 11.97, 13.474], [-1.498, 3.485, 13.42], [-1.164, 8.43, 13.556], [0.75, 2.397, 13.421], [-5.527, 10.657, 13.603], [0.744, 4.897, 13.539], [-3.393, 9.533, 13.459], [-3.483, 7.14, 13.646], [-1.448, 5.934, 13.429], [-2.137, 12.623, 15.594], [1.997, 5.519, 15.52], [-0.07, 9.076, 15.614], [1.855, 3.069, 15.54], [-0.222, 6.634, 15.552], [-2.249, 10.181, 15.583], [-0.446, 1.752, 15.566], [-2.505, 5.272, 15.59], [-4.561, 8.871, 15.641], [-3.421, 9.567, 17.667], [0.691, 2.439, 17.624], [-1.371, 5.985, 17.619], [-5.612, 10.671, 17.648], [-1.495, 3.534, 17.601], [-3.558, 7.115, 17.644], [-3.293, 12.001, 17.66], [0.81, 4.869, 17.583], [-1.251, 8.43, 17.628], [-0.141, 9.178, 19.647], [-2.173, 12.725, 19.79], [1.92, 5.588, 19.627], [-2.315, 10.307, 19.733], [1.811, 3.148, 19.716], [-0.254, 6.708, 19.657], [-4.632, 9.016, 19.704], [-0.479, 1.808, 19.665], [-2.558, 5.38, 19.659]]}}], "notes_on_the_results": {"notes": ["the search could add or remove atoms at the chemical potentials given, as if from a reservoir, and the interface energy includes what that gained; had the two crystals been their only source, with pure elements left over, the same cells would give 1.72 J/m², or less if those elements reacted in turn", "the learned potential has this contact's own cell up to 4% from r²SCAN's, so its choice of cells, and the strain energy that the interface energy rests on, are less sure"]}, "run_times": ["structure search with the learned potential PET-MAD, 3 runs (97 to 198 atoms): 504 to 984 s each on 16 vCPUs (AMD EPYC).", "r²SCAN relaxation in our DFT code, 3 runs (97 to 198 atoms): 64 to 418 s each on 16 vCPUs (AMD EPYC).", "r²SCAN single point in our DFT code (171 atoms): 510 s on 16 vCPUs (AMD EPYC).", "r²SCAN single point in our DFT code, 2 runs (97 to 198 atoms): 56 to 191 s each on 16 vCPUs (AMD EPYC)."]}